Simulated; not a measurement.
{"formula": "Cs2AgBiBr6", "space_group": "Fm-3m", "property": "relaxed structure and ground state", "method": {"name": "vdW-DF3-opt2", "program": "VASP 6.6.1", "in_general": "The crystal is relaxed with density functional theory in VASP, a plane-wave PAW code, using vdW-DF3-opt2, a nonlocal van der Waals functional, with spin. DFT starts from a learned potential's guess (PET-MAD or PET-OMat) where that lies near the starting structure, and from the starting structure too where the guess goes far. A few collinear magnetic orders are tried wherever a moment survives, and the relaxation keeps the starting symmetry unless such an order lowers it. All this is at 0 K, for perfectly ordered crystals, without zero-point energy, spin–orbit coupling or a Hubbard U. VASP gives the energies, forces and stresses, and our own optimiser moves the atoms and the cell, with the stress corrected for the finite cutoff.", "caveats": ["Spin–orbit coupling, which is left out, may narrow or close this gap. In our tests on 266 insulators with bismuth, pooled over methods from PBE and r²SCAN to hybrids and G₀W₀, it took 0.45 eV off the gap in the median, and up to 1.7."]}, "structure": {"cell": {"a": 11.248}, "sites": [["Cs", "8c", 0.25, 0.25, 0.25], ["Ag", "4a", 0, 0, 0], ["Bi", "4b", 0.5, 0.5, 0.5], ["Br", "24e", 0.2465, 0, 0]], "relaxed_in": "vdW-DF3-opt2", "starting_structure": "a calculated one from the Materials Project", "before_relaxation": {"space_group": "Fm-3m", "cell": {"a": 11.488}, "sites": [["Cs", "8c", 0.25, 0.25, 0.25], ["Ag", "4a", 0, 0, 0], ["Bi", "4b", 0.5, 0.5, 0.5], ["Br", "24e", 0.2492, 0, 0]]}}, "values": {"volume_Å3_per_atom": 35.58, "density_g_per_cm3": 4.96, "formation_energy_eV_per_atom": -1.15, "band_gap_eV": 1.17, "least_direct_gap_eV": 2.25, "magnetic_order": "none"}, "notes_on_the_results": {"notes": ["Relaxed Cs₂AgBiBr₆: space group Fm-3m, 10 atoms in the primitive cell, 35.58 Å³ per atom, 4.96 g/cm³", "Neighbours: Cs has 12 Br at 3.98 Å [CsBr₁₂ cuboctahedron]. Ag has 6 Br at 2.77 Å [AgBr₆ octahedron]. Bi has 6 Br at 2.85 Å [BiBr₆ octahedron]. Br has 1 Ag at 2.77 Å, 1 Bi at 2.85 Å (Ag–Br–Bi 180°) and 4 Cs at 3.98 Å.", "Formation energy: −1.150 eV per atom, from bcc Cs (space group Im-3m), fcc Ag (space group Fm-3m), rhombohedral Bi (space group R-3m) and solid Br₂ (space group Cmce).", "Magnetism: no moments survive from a start with parallel spins.", "Band gap (vdW-DF3-opt2): 1.17 eV, indirect, from X to L. The least direct gap is 2.25 eV, at a point near k = (0.7, 0.49, 0.3). Spin–orbit coupling, which is left out, may narrow or close this gap. In our tests on 266 insulators with bismuth, pooled over methods from PBE and r²SCAN to hybrids and G₀W₀, it took 0.45 eV off the gap in the median, and up to 1.7. Here k is in the reciprocal axes of the conventional cell."]}, "run_times": {"this_calculation": ["VASP, vdW-DF3-opt2 single point (10 atoms, 16 k-points, spin-polarised, light settings): 33 s on 16 vCPUs (Intel Xeon).", "The learned potential PET-OMat, finite-difference Hessian to precondition DFT's relaxation, 2 runs (10 atoms): 10 to 12 s each on 4 vCPUs (AMD EPYC).", "VASP, vdW-DF3-opt2 relaxation, 2 runs (10 atoms): 2.1 min (16 k-points, 4 steps) and 2.6 min (4×4×4 k-mesh, 3 steps) on 16 vCPUs (AMD EPYC).", "VASP, vdW-DF3-opt2 single point with band energies (10 atoms, 3×3×3 k-mesh, bands at 82 k-points): 3.9 min on 16 vCPUs (Intel Xeon).", "Together these used 2.5 vCPU-hours."]}}